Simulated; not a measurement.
{"formula": "LiSmEu2O4", "space_group": "Pnma", "property": "plasma frequency and Fermi velocity", "method": {"name": "r²SCAN", "program": "Our DFT code and BoltzTraP2 26.3.1", "known_error": "In our tests on 28 metals, its plasma frequencies missed the measured ones by 13% in the median and were mostly too high, most of all in the magnets Fe and FeSn, at 1.7 and 2.6 times the measured."}, "notes": ["BoltzTraP2 interpolated the bands from 225 irreducible k-points. The sums over the Fermi surface are at 300 K, without spin–orbit coupling. The plasma frequency is Drude's, unscreened. All electrons are taken to have one mean free path λ, which isn't calculated. Correlations that make electrons heavier are left out.", "r²SCAN puts europium's filled 4f states too high, so the real crystal may be a semiconductor, with no Fermi surface.", "These are the figures of the magnetic order that is given, and can change much with that order.", "The remaining notes are on the crystal's structure and ground state.", "Sm is calculated as trivalent, with its 4f electrons held in the core, so their moment and levels are left out. Its PAW file is pslibrary's, regenerated with an added f projector that was set by agreement with VASP.", "r²SCAN can make the volume of a compound of divalent Eu 5% too small.", "r²SCAN can choose the wrong magnetic order in a metal."], "caution": "The crystal's structure or ground state is in some doubt; see the notes after the results.", "values": {"plasma_frequency_eV": 0.55, "rms_fermi_velocity_1e5_m_per_s": 1.13, "resistivity_times_mean_free_path_1e-16_ohm_m2": 282, "lowest_plasma_frequency_eV": 0.39, "highest_plasma_frequency_eV": 0.71, "resistivity_times_mean_free_path_along_best_axis_1e-16_ohm_m2": 151, "resistivity_times_mean_free_path_along_worst_axis_1e-16_ohm_m2": 642, "spin_polarisation_of_current_percent": 39}, "structure": {"cell": {"a": 11.442, "b": 3.456, "c": 11.514}, "sites": [["Li", "4c", 0.152, 0.25, 0.09], ["Sm", "4c", 0.3604, 0.25, 0.7958], ["Eu", "4c", 0.1354, 0.25, 0.575], ["Eu", "4c", 0.4015, 0.25, 0.3841], ["O", "4c", 0.0232, 0.25, 0.374], ["O", "4c", 0.2424, 0.25, 0.9566], ["O", "4c", 0.2601, 0.25, 0.2177], ["O", "4c", 0.4391, 0.25, 0.6062]], "relaxed_in": "r²SCAN", "starting_structure": "a calculated one from the Materials Project"}, "ground_state": {"method": "r²SCAN", "program": "our DFT code", "energy_above_hull_meV_per_atom": 18, "magnetic_order_without_the_4f_moments_of_Sm": "ferromagnetic", "kind_of_order_is_decided_in_this_method": false}, "notes_on_the_results": {"notes": ["The plasma frequency is 0.71 eV along b, 0.51 along a and 0.39 along c, with a root mean square of 0.55.", "The resistivity times λ is 151 × 10⁻¹⁶ Ω m² along b, 410 along a and 642 along c, with a harmonic mean of 282.", "The mean plasma frequency is 0.46 eV for the majority spin and 0.31 eV for the minority spin, which add in squares. In these sums the two spins have 0.12 and 0.01 states per eV and atom, with root-mean-square velocities of 0.97 and 2.52 × 10⁵ m/s. With one relaxation time, the current's spin polarisation is 39%, in favour of the majority spin.", "The remaining notes are on the crystal's structure and ground state.", "The magnetic order is undecided, since the lowest states are too close to rank with confidence.", "r²SCAN puts europium's filled 4f states too high, which often closes a gap, and then makes its magnetic order unreliable. In that functional the crystal's electrons nearly fill whole bands, so the real one may well be a semiconductor."]}, "run_times": {"this_property": ["Our DFT code, r²SCAN single point with band energies, 7 runs (32 atoms, 180 k-points, spin-polarised): from 85 s (bands at 40 k-points) to 2.9 min (bands at 160 k-points) on 16 vCPUs (AMD EPYC), summing to 15 min.", "BoltzTraP2, band interpolation and Boltzmann transport, 3 runs (32 atoms, 60 bands): from 8 s (91 irreducible k-points) to 11 s (225 irreducible k-points) on 4 vCPUs (AMD EPYC), summing to 29 s.", "Together these used 4.1 vCPU-hours."]}}